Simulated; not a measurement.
{"formula": "BaGeTeO6", "space_group": "P-6c2", "property": "large polarons", "method": {"name": "r²SCAN, by Fröhlich's model and Feynman's solution of it, from the band masses, the Born charges and the vibrations at Γ", "program": "dft", "known_error": "In our tests on six simple semiconductors and halides, the electrons' coupling lay within 20% of the value that follows from measurements in five (listed by Devreese, arXiv:cond-mat/0004497) and was half of it in CuCl (whose measured phonon we took from memory), and holes, edges of d or f bands and compounds of Pb, Bi or Po weren't tested."}, "notes": ["Spin–orbit coupling is left out. Where an edge is made of the levels of Te, other than s levels, it can change that carrier's mass severalfold, and the other values change with the mass.", "Masses are in electron masses, at the polar phonons' energy from each band edge, and α is the Fröhlich coupling. The model leaves out short-range forces, which can trap a carrier whatever its α.", "Here k is in the reciprocal vectors of the cell that is given.", "The remaining notes are on the crystal's structure and ground state.", "The gap in r²SCAN is typically 20 to 30% too narrow, by our tests."], "values": {"electron_frohlich_coupling": 2.34, "electron_polaron_binding_meV": 131, "electron_polaron_mass_m_e": 0.8, "hole_frohlich_coupling": 4.46, "hole_polaron_binding_meV": 263, "hole_polaron_mass_m_e": 6.3, "mean_longitudinal_polar_phonon_meV": 55}, "structure": {"cell": {"a": 5.109, "c": 11.669}, "sites": [["Ba", "2b", 0, 0, 0.25], ["Ge", "2c", "1/3", "2/3", 0], ["Te", "2e", "2/3", "1/3", 0], ["O", "12l", 0.0039, 0.3885, 0.093]], "relaxed_in": "r²SCAN", "starting_structure": "a calculated one from the Open Quantum Materials Database"}, "ground_state": {"method": "r²SCAN", "program": "dft", "energy_above_hull_meV_per_atom": 0, "magnetic_order": "none"}, "notes_on_the_results": {"notes": ["ε∞ is 3.26 and ε₀ is 9.03, and 1/ε∞ − 1/ε₀, as a mean over directions, is 0.196. The longitudinal polar modes that screen most lie between 18 and 91 meV. One mean stands for them only roughly.", "Electrons, at Γ: the conductivity mass is 0.51, and α uses ⟨√m⟩² = 0.51. Summed over the polar modes, α is 2.34, and with a mean phonon of 54 meV the length √(ħ/2mω) is 11.7 Å. The polaron is bound by 131 meV, and its mass is 0.80.", "Holes, at K: the conductivity mass is 1.8, and α uses ⟨√m⟩² = 1.9. Summed over the polar modes, α is 4.46, and with a mean phonon of 55 meV the length √(ħ/2mω) is 6.0 Å. The polaron is bound by 263 meV, and its mass is 6.3. Another valley at a point near k = (0.24, 0, 0), 0.08 eV further from the gap, is left out."]}, "run_times": {"this_property": ["r²SCAN DFPT Γ-point phonons, permittivity and Born charges with their ground state (18 atoms, 50 k-points, further k-points of its own for the field's response): 74 s on 16 vCPUs (Intel Xeon).", "r²SCAN single point with band energies, 5 runs (18 atoms, 50 k-points): from 12 s (bands at 1 k-point) to 39 s (bands at 42 k-points) on 4 vCPUs (AMD EPYC), summing to 1.8 min.", "r²SCAN single point with band energies (18 atoms, 50 k-points, bands at 57 k-points): 25 s on 16 vCPUs (AMD EPYC).", "Together these used 34 vCPU-minutes."]}}